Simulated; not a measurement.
{"material": "amorphous SiO₂/largely crystalline HfO₂ with an oxide layer of 50% Ce and 50% Y", "family": "dipole layers between amorphous silica and largely crystalline hafnia", "design": {"dopant": "Y", "codopant": "Ce", "share": 50}, "added_cations_1e14_per_cm2": {"Ce": 3.63, "Y": 3.63}, "method": "Learned potentials made this structure. NEP89 quenched the two films, and PET-MAD relaxed them, and then, with every mass set to 25 u, melted the middle of the stack at 5000 K, held it at 3200 K for 4.5 ps, cooled it to 1400 K in 9 ps and then to 100 K, and relaxed it. r²SCAN at 500 eV (PAW, Γ point, dipole correction) then relaxed it for up to 12 steps, towards 0.12 eV/Å. Atoms tagged 0 stayed where the potentials put them, and those tagged 2 moved as one body. The undoped stacks' and crystalline oxides' values were calculated beforehand in the DFT code, with the same PAW files. A threshold shift is the vacuum step of a blank, which is the same stack with a layer of HfO₂, less this stack's.", "check_against_measurements": "This method missed its check: for six elements, differences between mean shifts were 0.32 V off, where 0.25 was allowed and predicting no change gives 0.44. That supports a large change's direction, and not its size. The other quantities are unchecked. No measured shift was compared for Ce. Measured with Y alone, in other stacks: −0.14 V for 0.1 nm of its oxide, and −0.22 V for 0.7 nm (Zheng et al., IEEE Transactions on Electron Devices, 2022).", "limits": "There is no silicon channel, gate metal or fixed charge, and the layer was put at the interface by hand. The potentials have no explicit long-range electrostatics. PET-MAD's energies favour large dipoles more than r²SCAN's do, so it probably exaggerates differences between layers. The slab's free faces can set its gap. The melt's height is fixed by an assumed volume for each oxide, which the added thickness mostly repeats.", "note": "This is one small glass. Its step scatters from glass to glass by 0.6 to 1.2 V, depending on the layer, so only the mean of many is a prediction. A state's shares are as the DFT code divides it among the atoms, and another division would give other shares.", "zero_of_the_shifts": "The blank only adds HfO₂ to HfO₂, which should shift nothing, yet its vacuum step lies 0.26 ± 0.05 V from that of the stack with no layer, for an unknown cause. So the zero of these shifts is unsure by about that much, and those from the blank were mostly more negative than the measured ones.", "threshold_shift_of_all_cells_V": {"mean": -0.413, "standard_error": 0.062, "cells": 125, "mean_from_the_stack_with_no_layer": -0.145}, "r2SCAN": {"vacuum_step_hafnia_less_silica_eV": -0.284, "slab_gap_eV": 1.094, "highest_filled_state_shares": {"Si": 0.0, "O": 0.95, "Hf": 0.04, "Ce": 0.0, "Y": 0.0}, "lowest_empty_state_shares": {"Si": 0.0, "O": 0.03, "Hf": 0.0, "Ce": 0.97, "Y": 0.0}, "threshold_shift_V": -1.5, "largest_force_left_eV_per_angstrom": 0.089, "dopants": {"Ce": {"effective_coordination_number": 5.33, "oxygen_bond_angstrom": 2.248, "share_of_its_oxygens_on_Si": 0.58, "share_of_its_oxygens_on_Hf": 0.37}, "Y": {"effective_coordination_number": 5.7, "oxygen_bond_angstrom": 2.253, "share_of_its_oxygens_on_Si": 0.43, "share_of_its_oxygens_on_Hf": 0.65}}, "Si_O_Si_bridges": 39, "oxygens_on_one_Si": 18, "O_O_bonds": 0}, "structure_from_the_learned_potentials": {"cell_angstrom": [10.5, 10.5, 29.0], "elements": "Si Si Si O O Si O Si O O O O O Si O Si O Si O O O Si O O Si O O O O O Si Si Si O Si Si O Si O O O O Si O Si O O O O O Si Si O O O Si Si O O O Si O O Si O O O O O O O O O O Hf O Hf Hf Hf O O Hf O O O O O O Hf Hf O Hf Hf O O Hf Hf O O Hf Hf Hf O O O Hf O Hf O Hf Hf O O O O O Hf O O Hf O O O O O O O O O O Hf O O O O O Hf O O Hf O O O Hf O O O Ce O O Y Y O O O O O Y O O O Ce Ce Y Ce O", "tags": "0111111110000101010111011111001000110011111001111100000000010000100101112111222211211221122121221212212121112212111211221111212112112221212222211111111111111111111111", "positions_angstrom": [[6.223, 4.49, 6.374], [6.544, 4.727, 9.325], [8.226, 2.571, 10.546], [2.954, 1.031, 12.598], [8.498, 2.502, 12.15], [0.722, 4.927, 11.236], [0.847, 4.794, 9.568], [9.629, 9.357, 12.752], [1.273, 3.566, 11.972], [4.187, 0.811, 5.723], [7.568, 8.087, 5.825], [6.368, 3.982, 7.902], [7.666, 4.291, 5.626], [6.741, 7.291, 17.602], [9.73, 7.758, 7.306], [4.408, 0.848, 11.87], [4.166, 2.169, 7.918], [7.372, 5.683, 15.266], [9.373, 4.705, 7.56], [7.027, 3.658, 10.42], [4.636, 9.72, 12.028], [3.505, 8.565, 11.814], [4.89, 8.663, 6.178], [0.478, 9.923, 13.456], [8.324, 1.561, 13.491], [6.289, 6.899, 11.314], [6.842, 9.076, 10.318], [5.379, 1.923, 12.525], [3.679, 10.112, 8.017], [10.27, 10.38, 7.034], [7.282, 10.309, 9.279], [9.988, 9.17, 8.048], [6.169, 7.696, 6.634], [6.127, 0.39, 8.199], [6.752, 7.524, 9.789], [4.822, 6.044, 11.191], [9.416, 6.224, 5.277], [9.2, 7.764, 5.771], [9.44, 3.064, 9.62], [1.592, 6.054, 12.023], [3.214, 8.007, 13.312], [10.051, 8.89, 11.192], [0.868, 9.577, 10.341], [8.571, 9.499, 8.725], [10.389, 3.931, 8.573], [2.254, 4.362, 16.079], [7.74, 1.097, 10.11], [7.545, 6.074, 9.454], [9.672, 5.168, 11.558], [6.62, 4.406, 15.927], [9.216, 4.729, 5.93], [3.746, 9.859, 6.397], [6.428, 7.874, 8.258], [5.076, 3.48, 5.768], [2.205, 9.547, 5.856], [0.645, 10.102, 5.7], [0.906, 2.618, 6.031], [0.977, 9.071, 8.668], [0.717, 1.18, 5.229], [5.07, 5.246, 9.793], [3.995, 2.358, 6.297], [5.842, 6.102, 6.336], [2.51, 2.918, 5.905], [4.596, 0.791, 8.68], [4.397, 1.013, 10.238], [0.59, 2.769, 7.651], [10.373, 3.712, 5.354], [2.228, 9.136, 11.043], [10.183, 8.895, 5.005], [6.302, 8.726, 18.206], [7.163, 1.996, 14.57], [3.915, 7.324, 10.853], [9.767, 4.615, 22.172], [6.082, 0.949, 17.904], [6.696, 2.429, 16.646], [3.137, 3.459, 18.223], [1.018, 0.48, 22.465], [6.266, 8.388, 23.562], [2.762, 3.141, 23.565], [6.266, 9.862, 22.173], [4.55, 5.927, 20.382], [9.54, 2.67, 19.306], [6.266, 1.889, 21.98], [9.727, 4.603, 18.758], [8.305, 7.347, 18.109], [4.514, 1.845, 23.938], [1.016, 1.85, 23.938], [4.474, 0.628, 20.21], [6.158, 1.801, 19.822], [9.766, 3.143, 23.565], [2.768, 9.865, 22.179], [9.655, 6.526, 19.551], [6.263, 3.14, 23.564], [0.322, 6.535, 17.695], [1.016, 7.098, 23.938], [9.769, 8.392, 23.566], [4.36, 4.76, 16.973], [2.767, 1.892, 21.979], [0.641, 0.645, 10.651], [4.516, 0.478, 22.464], [4.514, 5.726, 22.458], [8.354, 9.658, 18.646], [6.269, 7.138, 21.976], [4.746, 3.234, 20.347], [8.012, 1.845, 23.936], [1.095, 9.941, 18.841], [7.686, 3.196, 20.034], [2.841, 2.189, 19.899], [8.017, 7.095, 23.931], [1.016, 5.731, 22.462], [6.18, 4.78, 19.82], [1.012, 4.292, 23.991], [8.483, 2.391, 17.414], [1.392, 0.616, 20.379], [1.069, 3.22, 19.758], [4.515, 4.286, 23.986], [1.239, 4.596, 18.032], [1.1, 6.018, 20.206], [9.772, 1.894, 21.981], [2.767, 8.39, 23.564], [4.325, 5.513, 15.101], [3.003, 5.943, 18.064], [8.688, 9.729, 16.697], [7.706, 0.402, 20.151], [8.014, 4.287, 23.987], [7.892, 5.859, 20.321], [9.769, 9.864, 22.178], [9.9, 0.664, 18.62], [10.022, 8.662, 19.372], [6.265, 4.612, 22.172], [2.884, 6.873, 19.824], [3.875, 9.822, 16.098], [4.518, 7.093, 23.931], [2.765, 7.142, 21.978], [9.777, 7.144, 21.979], [5.892, 3.55, 18.18], [8.015, 5.727, 22.46], [2.771, 8.719, 19.13], [2.763, 4.614, 22.176], [8.016, 0.476, 22.465], [4.518, 9.535, 23.989], [8.015, 9.536, 23.99], [1.018, 9.54, 23.995], [2.579, 2.308, 16.498], [9.098, 8.059, 13.539], [9.711, 1.85, 14.27], [6.956, 5.439, 13.706], [9.917, 7.672, 16.118], [4.533, 2.827, 15.884], [2.643, 0.932, 18.125], [5.468, 3.677, 13.816], [10.051, 1.048, 16.3], [1.69, 1.245, 15.092], [0.876, 9.628, 16.761], [4.401, 5.128, 12.418], [5.823, 6.062, 18.117], [8.458, 0.024, 12.9], [4.452, 9.96, 18.184], [1.334, 7.366, 15.102], [8.972, 5.826, 15.319], [0.656, 2.762, 17.229], [2.332, 9.498, 14.911], [0.947, 1.614, 12.632], [8.317, 6.425, 12.39], [2.518, 5.892, 13.979], [6.825, 7.081, 15.98]]}, "structure_after_r2SCAN": {"cell_angstrom": [10.5, 10.5, 29.0], "elements": "Si Si Si O O Si O Si O O O O O Si O Si O Si O O O Si O O Si O O O O O Si Si Si O Si Si O Si O O O O Si O Si O O O O O Si Si O O O Si Si O O O Si O O Si O O O O O O O O O O Hf O Hf Hf Hf O O Hf O O O O O O Hf Hf O Hf Hf O O Hf Hf O O Hf Hf Hf O O O Hf O Hf O Hf Hf O O O O O Hf O O Hf O O O O O O O O O O Hf O O O O O Hf O O Hf O O O Hf O O O Ce O O Y Y O O O O O Y O O O Ce Ce Y Ce O", "tags": "0111111110000101010111011111001000110011111001111100000000010000100101112111222211211221122121221212212121112212111211221111212112112221212222211111111111111111111111", "positions_angstrom": [[6.223, 4.49, 6.374], [6.601, 4.736, 9.305], [8.248, 2.56, 10.511], [3.066, 0.823, 12.609], [8.546, 2.432, 12.088], [0.867, 4.834, 11.2], [0.914, 4.744, 9.529], [9.717, 9.2, 12.662], [1.503, 3.513, 11.947], [4.187, 0.811, 5.723], [7.568, 8.087, 5.825], [6.368, 3.982, 7.902], [7.666, 4.291, 5.626], [6.996, 7.053, 17.318], [9.73, 7.758, 7.306], [4.484, 0.712, 11.818], [4.166, 2.169, 7.918], [7.662, 5.455, 14.997], [9.373, 4.705, 7.56], [7.083, 3.697, 10.43], [4.733, 9.585, 11.854], [3.588, 8.443, 11.67], [4.89, 8.663, 6.178], [0.541, 9.772, 13.392], [8.44, 1.393, 13.342], [6.224, 6.903, 11.274], [6.86, 9.084, 10.311], [5.486, 1.779, 12.414], [3.679, 10.112, 8.017], [10.27, 10.38, 7.034], [7.284, 10.308, 9.265], [9.988, 9.17, 8.048], [6.169, 7.696, 6.634], [6.127, 0.39, 8.199], [6.722, 7.546, 9.788], [4.808, 5.994, 11.076], [9.416, 6.224, 5.277], [9.2, 7.764, 5.771], [9.448, 3.043, 9.578], [1.704, 6.022, 11.9], [3.436, 7.804, 13.149], [10.119, 8.733, 11.104], [0.91, 9.497, 10.315], [8.571, 9.499, 8.725], [10.389, 3.931, 8.573], [2.45, 4.119, 15.759], [7.726, 1.115, 10.058], [7.594, 6.104, 9.501], [9.813, 4.973, 11.553], [6.895, 4.18, 15.635], [9.216, 4.729, 5.93], [3.746, 9.859, 6.397], [6.428, 7.874, 8.258], [5.076, 3.48, 5.768], [2.205, 9.547, 5.856], [0.645, 10.102, 5.7], [0.906, 2.618, 6.031], [0.977, 9.071, 8.668], [0.717, 1.18, 5.229], [5.112, 5.231, 9.682], [3.995, 2.358, 6.297], [5.842, 6.102, 6.336], [2.51, 2.918, 5.905], [4.596, 0.791, 8.68], [4.346, 1.004, 10.219], [0.59, 2.769, 7.651], [10.373, 3.712, 5.354], [2.266, 9.08, 11.038], [10.183, 8.895, 5.005], [6.555, 8.492, 17.896], [7.269, 1.742, 14.395], [3.898, 7.243, 10.625], [10.018, 4.284, 21.857], [6.281, 0.717, 17.622], [6.926, 2.197, 16.408], [3.362, 3.226, 17.945], [1.269, 0.149, 22.15], [6.518, 8.057, 23.247], [3.014, 2.811, 23.25], [6.518, 9.531, 21.858], [4.778, 5.608, 20.06], [9.79, 2.386, 19.071], [6.517, 1.559, 21.665], [9.968, 4.318, 18.502], [8.546, 7.093, 17.855], [4.766, 1.514, 23.622], [1.267, 1.519, 23.623], [4.719, 0.316, 19.903], [6.4, 1.508, 19.556], [10.017, 2.813, 23.25], [3.019, 9.534, 21.864], [9.908, 6.24, 19.271], [6.514, 2.81, 23.249], [0.543, 6.257, 17.403], [1.268, 6.767, 23.623], [10.02, 8.062, 23.252], [4.608, 4.541, 16.752], [3.018, 1.562, 21.664], [0.642, 0.553, 10.651], [4.767, 0.147, 22.149], [4.765, 5.396, 22.143], [8.617, 9.379, 18.387], [6.52, 6.808, 21.66], [4.987, 2.916, 20.05], [8.263, 1.515, 23.621], [1.358, 9.659, 18.551], [7.923, 2.907, 19.748], [3.09, 1.914, 19.618], [8.268, 6.764, 23.616], [1.267, 5.401, 22.147], [6.442, 4.512, 19.539], [1.263, 3.961, 23.676], [8.705, 2.114, 17.167], [1.642, 0.31, 20.082], [1.313, 2.925, 19.5], [4.766, 3.956, 23.671], [1.457, 4.335, 17.775], [1.368, 5.711, 19.877], [10.023, 1.564, 21.666], [3.018, 8.06, 23.25], [4.561, 5.335, 14.898], [3.224, 5.708, 17.749], [8.934, 9.458, 16.431], [7.952, 0.096, 19.87], [8.266, 3.957, 23.672], [8.148, 5.565, 20.013], [10.02, 9.534, 21.863], [10.145, 0.385, 18.35], [10.302, 8.376, 19.059], [6.516, 4.281, 21.858], [3.139, 6.598, 19.526], [4.073, 9.744, 15.798], [4.769, 6.762, 23.616], [3.016, 6.811, 21.663], [10.028, 6.813, 21.664], [6.123, 3.348, 17.89], [8.266, 5.396, 22.145], [3.021, 8.44, 18.817], [3.014, 4.284, 21.861], [8.267, 0.146, 22.15], [4.77, 9.204, 23.674], [8.266, 9.206, 23.675], [1.27, 9.21, 23.68], [2.833, 2.074, 16.245], [9.178, 7.88, 13.401], [9.834, 1.7, 14.098], [7.205, 5.273, 13.439], [10.123, 7.456, 15.874], [4.752, 2.652, 15.614], [2.877, 0.684, 17.842], [5.67, 3.559, 13.63], [10.282, 0.81, 16.075], [1.814, 1.073, 14.874], [1.11, 9.384, 16.476], [4.46, 5.013, 12.27], [6.072, 5.836, 17.831], [8.57, -0.12, 12.726], [4.693, 9.706, 17.887], [1.54, 7.205, 14.856], [9.259, 5.566, 15.095], [0.895, 2.52, 16.978], [2.515, 9.34, 14.647], [1.071, 1.53, 12.577], [8.422, 6.347, 12.074], [2.687, 5.675, 13.847], [7.118, 6.857, 15.7]]}, "run_times": ["melt and quench of 2 cells with the learned potential PET-MAD, 64 runs (166 atoms): 2,122 to 6,489 s each on 4 vCPUs (AMD EPYC, Intel Xeon).", "r²SCAN relaxation, 128 runs (166 atoms): 437 to 18,633 s each on 16 vCPUs (AMD EPYC, Intel Xeon).", "HSE06 single point, 4 runs (166 atoms): 492 to 839 s each on 16 vCPUs (AMD EPYC)."]}